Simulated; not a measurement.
{"formula": "Ta2Nb3Al", "space_group": "Cmmm", "property": "optical response and colour of a metal", "method": {"name": "r²SCAN", "program": "dft", "known_error": "In our tests on 21 metals, its reflectance near 633 nm missed the measured one by 4 percentage points in the median, but by 19 to 28 in copper, TiN and AuAl₂, and in an earlier test by 38 in VN."}, "notes": ["The spectrum is that of independent particles, without local fields or spin–orbit coupling. The free electrons' damping isn't calculated, but taken as 0.1 eV. The transitions between bands are smeared by 0.1 eV, and their lifetimes, which would smooth peaks and dips, are left out.", "A reflectance is a flat surface's at normal incidence, and the colour is that of its mirror reflection in daylight. They and ε are means over polarisations. The film is free-standing and has that mean ε, and the sunlight is AM1.5G. The sphere is far smaller than the wavelength, and a value for a range is a mean over photon energy. The dip is the lowest clear local minimum from 390 to 750 nm, and its place is only rough.", "The lowest plasmon is taken as the first energy at which ε₁ rises through zero with an ε₂ under 2, or under 5 if that zero is sharp. The strongest peak of energy loss can lie far higher. Over 8 eV ε₁ often grazes zero, so the plasmon can be many eV wide, and another zero could have counted. Its energy hasn't been tested against measurement."], "structure": {"cell": {"a": 4.514, "b": 13.678, "c": 3.434}, "sites": [["Ta", "4i", 0, 0.3383, 0], ["Nb", "2c", 0.5, 0, 0.5], ["Nb", "4j", 0, 0.1679, 0.5], ["Al", "2a", 0, 0, 0]], "relaxed_in": "r²SCAN", "starting_structure": "a calculated one from the Alexandria database"}, "values": {"unscreened_plasma_energy_of_free_electrons_eV": 4.5, "least_unscreened_plasma_energy_over_polarisations_eV": 3.76, "polarisation_of_plasmon_and_onset": "along c", "lowest_plasmon_eV": 20.73, "interband_onset_eV": null, "reflectance_percent": {"450 nm": 50, "550 nm": 61, "633 nm": 63, "650 nm": 64}, "permittivity_at_633_nm": {"ε1": -7.1, "ε2": 27}, "dip_in_reflectance": {"wavelength_nm": 410, "reflectance_percent": 44}, "interband_ε2": {"0.5 eV": 120, "0.75 eV": 65, "1 eV": 44, "1.25 eV": 35, "1.5 eV": 36, "2 eV": 26, "3 eV": 13, "5 eV": 15}, "plasmonic_quality_−ε1/ε2_at_633_nm": 0.26, "colour_CIELAB": {"L*": 82, "a*": -1, "b*": 10, "C*": 10}, "sunlight_absorbed_by_an_opaque_piece_percent": 36, "daylight_through_a_10_nm_film_percent": 20, "width_of_hyperbolic_range_eV": 0.0, "absorption_of_a_small_sphere_in_water_um2_per_um3": {"400 to 700 nm": 15, "700 to 1350 nm": 3.8}, "mean_interband_ε2_from_800_to_2500_nm": 54}, "ground_state": {"method": "r²SCAN", "program": "dft", "energy_above_hull_meV_per_atom": 73, "magnetic_order": "none"}, "notes_on_the_results": {"notes": ["The free electrons' plasma energy is 4.50 eV (3.8 along a, 4.1 along b and 5.4 along c). The plasmon is given for light polarised along c, where the crystal conducts best. That polarisation's ε₁ first rises through zero at 2.84 eV, but with an ε₂ of 12 that is too damped to count as a plasmon. The lowest zero that is sharp, or has little loss, is the plasmon at 20.73 eV.", "Up to 8 eV, the mean ε₂ of the transitions between bands has a local peak of 17 at 4.6 eV. For light polarised along c, the ε₂ of the transitions between bands is already over 1 at 0.3 eV, the lowest energy that is looked at, so no onset is given. A clear window, in which it stays under 1 just above the plasmon, is looked for only where the plasmon lies under 5 eV.", "At 633 nm, depending on the polarisation, it reflects 62% along a, 63% along b and 66% along c, a contrast of 3 points by the unrounded values.", "Between 0.5 and 5 eV, a small sphere of it in water absorbs with its most prominent peak at 2.84 eV, where its cross-section for each volume is 22 μm² per μm³ and ε is −0.05 + 12i for the polarisation that absorbs most. By 5 eV that cross-section has risen further, to 36. The sphere's plasmon needs ε₁ near −3.5 and a small ε₂.", "From 3.78 eV to 4.18 eV, ε₁ is negative for one polarisation and positive for another, and that is the widest of several such stretches. But to count as hyperbolic it has to be larger in size than ε₂ in both, and no such range is 0.05 eV wide. Within that stretch it comes nearest at 3.92 eV, where ε is −0.02 + 16i along a, 2.0 + 16i along b and −0.65 + 14i along c."]}, "run_times": {"this_property": ["r²SCAN single point with independent-particle optics (6 atoms, 560 k-points, 140-point k-mesh for the optics, 92 bands, k·p interpolation between the k-points): 90 s on 4 vCPUs (Intel Xeon)."]}}